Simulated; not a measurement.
{"formula": "Pr5Ir4Sn10", "space_group": "P4/mbm", "property": "Mössbauer parameters", "of": {"nucleus": "119Sn"}, "method": {"name": "r²SCAN", "program": "our DFT code", "known_error": "In our tests its isomer shifts missed 27 measured ones by 0.12 mm/s on average, and its splittings were typically a quarter off, and too large for tin(II)."}, "notes": ["The parameters are for atoms at rest. Velocities are for the γ ray of 23.87 keV. The splitting has the sign of eQVzz, for the excited level's tabulated quadrupole moment Q of −132 mb (Stone, IAEA, INDC(NDS)-0833, 2021). A site's number counts its element's sites in the structure's order.", "The isomer shift is against CaSnO₃ or SnO₂, from the density at the nucleus by a straight line that is fitted to the measured shifts of 27 sites. How well it ranks similar crystals hasn't been tested. Any hyperfine field from the 4f moments of Pr is left out.", "Spin–orbit coupling is left out, which can move the gradients at and beside Ir and Sn. In our tests it moved some heavy elements' by next to nothing, and Bi's in Bi₂Se₃ by over half.", "The remaining notes are on the crystal's structure and ground state.", "Pr is calculated as trivalent, with its 4f electrons held in the core, so their moment and levels are left out. Its PAW file is pslibrary's, regenerated with an added f projector that was set by agreement with VASP.", "The ground state's values with spin–orbit coupling are our DFT code's without it, plus the changes that VASP finds in r²SCAN, since our DFT code can't add it with our PAW files that hold 4f electrons in the core."], "structure": {"cell": {"a": 14.115, "c": 4.681}, "sites": [["Pr", "2a", 0, 0, 0], ["Pr", "4h", 0.1114, 0.6114, 0.5], ["Pr", "4h", 0.3232, 0.8232, 0.5], ["Ir", "8i", 0.0269, 0.2454, 0], ["Sn", "4g", 0.4294, 0.9294, 0], ["Sn", "8i", 0.1553, 0.8014, 0], ["Sn", "8j", 0.0031, 0.1632, 0.5]], "relaxed_in": "r²SCAN", "starting_structure": "a calculated one from the Materials Project"}, "values": {"sites": {"Sn1": {"isomer_shift_mm_per_s": 1.71, "quadrupole_splitting_mm_per_s": 0.84, "Vzz_1e21_V_per_m2": -9.28, "asymmetry": 0.75, "Vzz_axis": "at right angles to c"}, "Sn2": {"isomer_shift_mm_per_s": 1.88, "quadrupole_splitting_mm_per_s": 1.49, "Vzz_1e21_V_per_m2": -17.8, "asymmetry": 0.22, "Vzz_axis": "at right angles to c"}, "Sn3": {"isomer_shift_mm_per_s": 1.92, "quadrupole_splitting_mm_per_s": -2.26, "Vzz_1e21_V_per_m2": 26.9, "asymmetry": 0.27, "Vzz_axis": "at right angles to c"}}, "mean_isomer_shift_mm_per_s": 1.86}, "ground_state": {"method": "r²SCAN", "program": "our DFT code", "energy_above_hull_meV_per_atom": 0, "magnetic_order_without_4f_moments": "none"}, "notes_on_the_results": {"notes": ["By Löwdin's projections, Sn1's valence shell holds 1.35 s and 2.99 p electrons, of which the p orbital along the axis of Vzz holds 1.07 electrons, and the two across it 0.96 each on average; Sn2's valence shell holds 1.40 s and 2.77 p electrons, of which the p orbital along the axis of Vzz holds 1.03 electrons, and the two across it 0.87 each on average; Sn3's valence shell holds 1.40 s and 2.70 p electrons, of which the p orbital along the axis of Vzz holds 0.74 electrons, and the two across it 0.98 each on average. These counts move charge from anions to cations, so they compare only between sites with like neighbours, and to about 0.03 electron. In our tests such counts followed large changes of a gradient, but not always those of about 10%. In a few test crystals an s electron was worth about +3.6 mm/s of shift, and a p electron −0.4."]}, "run_times": {"this_property": ["Our DFT code, r²SCAN single point with electric field gradients, 2 runs (38 atoms): 19 s (81 k-points) and 46 s (108 k-points) on 16 vCPUs.", "Our DFT code, r²SCAN single point (38 atoms, 108 k-points): 64 s on 16 vCPUs (Intel Xeon).", "Together these used 34 vCPU-minutes."]}}